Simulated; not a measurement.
{"formula": "Co2Al5", "space_group": "P6_3/mmc", "property": "relaxed structure and ground state", "method": {"name": "rVV10", "program": "VASP 6.6.1", "in_general": "The crystal is relaxed with density functional theory in VASP, a plane-wave PAW code, using rVV10, a nonlocal van der Waals functional, with spin. DFT starts from a learned potential's guess (PET-MAD or PET-OMat) where that lies near the starting structure, and from the starting structure too where the guess goes far. A few collinear magnetic orders are tried wherever a moment survives, and the relaxation keeps the starting symmetry unless such an order lowers it. All this is at 0 K, for perfectly ordered crystals, without zero-point energy, spin–orbit coupling or a Hubbard U. VASP gives the energies, forces and stresses, and our own optimiser moves the atoms and the cell, with the stress corrected for the finite cutoff."}, "structure": {"cell": {"a": 7.683, "c": 7.61}, "sites": [["Co", "2c", "1/3", "2/3", 0.25], ["Co", "6h", 0.873, 0.746, 0.25], ["Al", "2a", 0, 0, 0], ["Al", "6h", 0.5316, 0.0632, 0.25], ["Al", "12k", 0.1942, 0.3884, 0.0594]], "relaxed_in": "rVV10", "starting_structure": "a measured one from the Crystallography Open Database", "before_relaxation": {"space_group": "P6_3/mmc", "cell": {"a": 7.656, "c": 7.539}, "sites": [["Co", "2c", "1/3", "2/3", 0.25], ["Co", "6h", 0.872, 0.744, 0.25], ["Al", "2a", 0, 0, 0], ["Al", "6h", 0.533, 0.066, 0.25], ["Al", "12k", 0.196, 0.392, 0.061]]}}, "values": {"volume_Å3_per_atom": 13.89, "density_g_per_cm3": 4.32, "formation_energy_eV_per_atom": -0.44, "band_gap_eV": 0.0, "magnetic_order": "none"}, "measured": ["Measured at an unlisted temperature: a = 7.656 Å and c = 7.539 Å (Bradley and Cheng, Zeitschrift für Kristallographie, 1938; COD 1010445). Cells that old were often given in kX units, and so may be 0.2% too short. The relaxed volume is 1.6% larger. In the measured cell, the relaxed fractional coordinates put every atom within 0.03 Å of its measured place."], "notes_on_the_results": {"notes": ["Relaxed Co₂Al₅: space group P6_3/mmc, 28 atoms in the primitive cell, 13.89 Å³ per atom, 4.32 g/cm³", "Neighbours: Co1 has 9 Al (6 at 2.35 and 3 at 2.64 Å). Co2 has 10 Al at 2.42 to 2.70 Å and 2 Co at 2.93 Å [icosahedron]. Al1 has 6 Co at 2.54 Å and 6 Al at 2.62 Å [icosahedron]. Al2 has 3 Co (2 at 2.42 and 1 at 2.64 Å) and 10 Al (4 at 2.76, 4 at 2.98 and 2 at 3.11 Å). Al3 has 4 Co (1 at 2.35, 1 at 2.52 and 2 at 2.70 Å) and 8 Al at 2.62 to 2.98 Å.", "Formation energy: −0.440 eV per atom, from ferromagnetic hcp Co (space group P6_3/mmc) and fcc Al (space group Fm-3m).", "Magnetism: no moments. No lower state came from starting with parallel or opposed spins.", "Band gap (rVV10): none, so it is a metal. The density of states at the Fermi level, averaged over about 0.1 eV, is 0.13 per eV per atom."]}, "run_times": {"this_calculation": ["The learned potential PET-OMat, first guess at the structure, which DFT may not use (28 atoms): 12 s on 4 vCPUs (AMD EPYC).", "VASP, rVV10 single point, 10 runs: from 90 s (28 atoms, 96 k-points, light settings) to 13 min (56 atoms, 48 k-points, spin-polarised, light settings) on 32 vCPUs, summing to 48 min.", "The learned potential PET-OMat, finite-difference Hessian to precondition DFT's relaxation (28 atoms): 10 s on 4 vCPUs (Intel Xeon).", "VASP, rVV10 relaxation (28 atoms, 4×4×4 k-mesh, 4 steps): 9.5 min on 32 vCPUs (AMD EPYC).", "VASP, rVV10 single point with band energies (28 atoms, 5×5×5 k-mesh, bands at 56 k-points): 7.4 min on 32 vCPUs (Intel Xeon).", "Together these used 35 vCPU-hours."]}}